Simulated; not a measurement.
{"material": "amorphous SiO₂/largely crystalline HfO₂ with an oxide layer of 75% In and 25% Sr", "family": "dipole layers between amorphous silica and largely crystalline hafnia", "design": {"dopant": "In", "codopant": "Sr", "share": 25}, "added_cations_1e14_per_cm2": {"In": 5.44, "Sr": 1.81}, "method": "Learned potentials made this structure. NEP89 quenched the two films, and PET-MAD relaxed them, and then, with every mass set to 25 u, melted the middle of the stack at 5000 K, held it at 3200 K for 4.5 ps, cooled it to 1400 K in 9 ps and then to 100 K, and relaxed it. r²SCAN at 500 eV (PAW, Γ point, dipole correction) then relaxed it for up to 12 steps, towards 0.12 eV/Å. Atoms tagged 0 stayed where the potentials put them, and those tagged 2 moved as one body. The undoped stacks' and crystalline oxides' values were calculated beforehand in the DFT code, with the same PAW files. A threshold shift is the vacuum step of a blank, which is the same stack with a layer of HfO₂, less this stack's.", "check_against_measurements": "This method missed its check: for six elements, differences between mean shifts were 0.32 V off, where 0.25 was allowed and predicting no change gives 0.44. That supports a large change's direction, and not its size. The other quantities are unchecked. No measured shift was compared for In. Measured with Sr alone, in other stacks: the most negative of five caps of unknown dose (Kirsch et al., Applied Physics Letters, 2008), whose shifts were 0.25 to 0.6 V in size (Sivasubramani et al., VLSI Symposium 2007).", "limits": "There is no silicon channel, gate metal or fixed charge, and the layer was put at the interface by hand. The potentials have no explicit long-range electrostatics. PET-MAD's energies favour large dipoles more than r²SCAN's do, so it probably exaggerates differences between layers. The slab's free faces can set its gap. The melt's height is fixed by an assumed volume for each oxide, which the added thickness mostly repeats.", "note": "This is one small glass. Its step scatters from glass to glass by 0.6 to 1.2 V, depending on the layer, so only the mean of many is a prediction. A state's shares are as the DFT code divides it among the atoms, and another division would give other shares.", "zero_of_the_shifts": "The blank only adds HfO₂ to HfO₂, which should shift nothing, yet its vacuum step lies 0.26 ± 0.05 V from that of the stack with no layer, for an unknown cause. So the zero of these shifts is unsure by about that much, and those from the blank were mostly more negative than the measured ones.", "threshold_shift_of_all_cells_V": {"mean": -0.549, "standard_error": 0.076, "cells": 127, "mean_from_the_stack_with_no_layer": -0.278}, "r2SCAN": {"vacuum_step_hafnia_less_silica_eV": -1.231, "slab_gap_eV": 2.788, "highest_filled_state_shares": {"O": 0.94, "Si": 0.0, "Hf": 0.0, "Sr": 0.02, "In": 0.03}, "lowest_empty_state_shares": {"O": 0.53, "Si": 0.01, "Hf": 0.07, "Sr": 0.01, "In": 0.39}, "threshold_shift_V": -0.449, "largest_force_left_eV_per_angstrom": 1.273, "dopants": {"In": {"effective_coordination_number": 4.93, "oxygen_bond_angstrom": 2.15, "share_of_its_oxygens_on_Si": 0.22, "share_of_its_oxygens_on_Hf": 0.61}, "Sr": {"effective_coordination_number": 4.23, "oxygen_bond_angstrom": 2.49, "share_of_its_oxygens_on_Si": 0.5, "share_of_its_oxygens_on_Hf": 0.38}}, "Si_O_Si_bridges": 44, "oxygens_on_one_Si": 8, "O_O_bonds": 0}, "structure_from_the_learned_potentials": {"cell_angstrom": [10.5, 10.5, 29.0], "elements": "O O Si O O Si O Si Si O O O Si O O O O O O O O O O Si O O O O O Si Si O Si Si O O O O Si O O O O Si Si O Si Si Si O O Si Si O Si O O O Si O O O Si O Si O O Si O O O Si O O Hf O O O Hf O Hf O O O O O O Hf O O Hf O O O O O Hf O Hf O Hf O Hf O Hf Hf O Hf Hf Hf O Hf O O Hf O O Hf O Hf O Hf O O O O O O O O Hf Hf O Hf O O O O Hf O Hf O O O O O Sr In O Sr O O O O O In In In In In O O O", "tags": "1011100100000111101111000110011001011110001000101000001011010010000110101212212112111221121111211222112222122221212121221122122111121112222112121111111111111111111", "positions_angstrom": [[6.655, 7.651, 11.254], [4.267, 9.809, 8.692], [2.442, 1.528, 11.451], [0.094, 2.844, 13.365], [0.903, 1.987, 11.11], [1.011, 0.326, 6.645], [6.202, 9.382, 6.772], [7.616, 0.182, 12.004], [4.406, 6.244, 7.114], [1.91, 1.123, 5.544], [3.037, 5.492, 7.504], [6.726, 3.792, 5.084], [10.164, 8.204, 6.532], [1.168, 6.498, 9.868], [8.602, 0.621, 13.212], [2.562, 0.167, 12.372], [8.934, 3.322, 11.322], [7.624, 4.59, 7.502], [2.144, 9.18, 10.255], [6.903, 2.653, 14.957], [3.298, 2.72, 12.117], [3.016, 1.136, 9.982], [8.337, 10.475, 7.762], [10.288, 6.881, 9.074], [7.386, 8.302, 8.811], [1.899, 4.022, 9.251], [8.352, 9.635, 10.96], [5.408, 3.419, 7.366], [9.9, 5.67, 8.068], [2.597, 9.081, 11.824], [5.679, 8.44, 12.319], [10.489, 1.35, 7.35], [3.357, 1.663, 6.07], [1.788, 5.103, 10.447], [8.288, 2.269, 6.431], [0.617, 4.615, 11.485], [3.152, 5.21, 11.31], [5.596, 7.711, 13.754], [7.883, 8.203, 10.347], [9.252, 4.658, 5.58], [2.946, 2.609, 7.351], [0.332, 9.541, 5.919], [4.159, 8.606, 11.8], [2.288, 4.052, 7.68], [7.985, 3.82, 6.112], [8.599, 2.178, 9.066], [7.79, 2.708, 10.344], [4.647, 9.438, 7.151], [2.798, 10.236, 9.209], [0.233, 6.815, 5.897], [1.908, 10.267, 7.869], [6.268, 4.406, 8.355], [8.918, 1.454, 7.669], [4.84, 5.424, 5.748], [2.05, 4.4, 15.33], [10.433, 8.205, 8.146], [1.761, 8.176, 12.826], [6.652, 3.775, 9.808], [7.622, 9.087, 7.426], [9.191, 7.176, 10.287], [4.16, 0.255, 6.298], [5.475, 5.844, 8.322], [10.49, 3.125, 11.82], [4.175, 7.852, 6.904], [10.364, 5.351, 6.536], [8.543, 8.26, 6.373], [1.026, 4.237, 6.679], [3.65, 4.255, 12.591], [6.263, 9.95, 12.506], [4.233, 2.712, 5.154], [7.116, 1.495, 11.159], [5.255, 3.833, 5.769], [1.537, 2.871, 15.577], [6.496, 0.796, 23.855], [6.757, 2.638, 19.74], [6.499, 4.296, 23.865], [1.245, 0.794, 23.856], [5.118, 9.682, 18.41], [2.54, 9.536, 23.487], [3.022, 2.892, 18.861], [6.747, 5.938, 19.852], [9.266, 2.544, 22.096], [8.734, 4.7, 14.334], [5.348, 0.907, 20.236], [0.051, 0.82, 20.307], [8.938, 7.796, 23.908], [6.544, 6.042, 21.904], [4.354, 7.699, 18.336], [7.041, 5.994, 15.913], [6.541, 9.546, 21.898], [1.109, 6.066, 19.566], [0.505, 4.263, 20.18], [0.392, 2.036, 18.096], [5.302, 7.801, 20.219], [6.545, 2.552, 21.902], [2.971, 5.802, 18.91], [6.766, 7.952, 15.375], [1.293, 6.04, 21.904], [2.543, 2.54, 23.49], [6.497, 7.797, 23.857], [6.657, 9.626, 19.777], [5.539, 5.95, 18.229], [7.792, 9.542, 23.482], [4.013, 9.538, 22.096], [10.379, 0.794, 22.382], [7.793, 2.542, 23.486], [2.575, 0.634, 19.863], [7.793, 6.043, 23.489], [2.542, 6.038, 23.491], [10.378, 7.793, 22.383], [3.686, 7.79, 23.914], [4.2, 4.37, 18.155], [3.691, 4.288, 23.916], [4.829, 7.948, 16.422], [5.127, 7.79, 22.386], [7.76, 7.697, 19.644], [4.015, 6.04, 22.103], [1.066, 1.144, 16.341], [1.244, 7.79, 23.859], [10.382, 4.293, 22.386], [2.513, 8.323, 18.81], [1.333, 9.553, 19.765], [8.937, 0.79, 23.907], [9.264, 9.544, 22.09], [7.937, 9.864, 18.201], [3.685, 0.785, 23.909], [1.295, 2.55, 21.902], [5.392, 2.444, 17.951], [7.854, 4.346, 19.775], [7.936, 2.289, 18.042], [4.047, 0.956, 18.524], [5.132, 4.292, 22.39], [2.905, 0.5, 16.914], [1.358, 2.437, 19.801], [5.289, 4.214, 20.186], [4.018, 2.542, 22.102], [1.291, 9.541, 21.9], [8.941, 4.291, 23.91], [5.127, 0.79, 22.384], [0.193, 7.817, 20.237], [9.213, 0.871, 18.664], [1.248, 4.293, 23.864], [0.817, 10.034, 15.169], [9.265, 6.043, 22.1], [6.994, 9.958, 15.575], [0.847, 5.517, 15.368], [3.014, 8.976, 14.976], [6.988, 1.275, 16.477], [8.839, 7.866, 16.348], [10.357, 6.621, 12.99], [7.866, 0.885, 20.197], [2.687, 4.618, 13.838], [10.298, 6.175, 18.066], [3.306, 4.59, 16.396], [8.437, 8.033, 13.9], [9.246, 9.71, 14.844], [6.569, 4.656, 14.428], [9.306, 8.094, 18.321], [8.904, 2.508, 14.364], [9.342, 5.813, 16.07], [9.336, 1.121, 16.002], [0.115, 9.808, 18.178], [5.191, 4.477, 12.954]]}, "structure_after_r2SCAN": {"cell_angstrom": [10.5, 10.5, 29.0], "elements": "O O Si O O Si O Si Si O O O Si O O O O O O O O O O Si O O O O O Si Si O Si Si O O O O Si O O O O Si Si O Si Si Si O O Si Si O Si O O O Si O O O Si O Si O O Si O O O Si O O Hf O O O Hf O Hf O O O O O O Hf O O Hf O O O O O Hf O Hf O Hf O Hf O Hf Hf O Hf Hf Hf O Hf O O Hf O O Hf O Hf O Hf O O O O O O O O Hf Hf O Hf O O O O Hf O Hf O O O O O Sr In O Sr O O O O O In In In In In O O O", "tags": "1011100100000111101111000110011001011110001000101000001011010010000110101212212112111221121111211222112222122221212121221122122111121112222112121111111111111111111", "positions_angstrom": [[6.662, 7.586, 11.272], [4.267, 9.809, 8.692], [2.353, 1.494, 11.5], [-0.2, 2.819, 13.454], [0.77, 1.838, 11.248], [1.011, 0.326, 6.645], [6.202, 9.382, 6.772], [7.448, 0.18, 11.924], [4.406, 6.244, 7.114], [1.91, 1.123, 5.544], [3.037, 5.492, 7.504], [6.726, 3.792, 5.084], [10.164, 8.204, 6.532], [1.115, 6.456, 9.904], [8.3, 0.68, 13.198], [2.618, 0.125, 12.387], [8.779, 3.19, 11.387], [7.624, 4.59, 7.502], [2.132, 9.183, 10.245], [6.419, 2.768, 14.786], [3.061, 2.738, 12.236], [2.941, 1.151, 10.016], [8.337, 10.475, 7.762], [10.288, 6.881, 9.074], [7.386, 8.302, 8.811], [1.858, 3.971, 9.233], [8.299, 9.617, 10.981], [5.408, 3.419, 7.366], [9.9, 5.67, 8.068], [2.616, 9.038, 11.8], [5.619, 8.373, 12.283], [10.489, 1.35, 7.35], [3.357, 1.663, 6.07], [1.646, 5.012, 10.435], [8.288, 2.269, 6.431], [0.455, 4.459, 11.401], [2.941, 5.205, 11.353], [5.598, 7.722, 13.757], [7.866, 8.183, 10.35], [9.252, 4.658, 5.58], [2.946, 2.609, 7.351], [0.332, 9.541, 5.919], [4.121, 8.435, 11.697], [2.288, 4.052, 7.68], [7.985, 3.82, 6.112], [8.599, 2.178, 9.066], [7.705, 2.658, 10.308], [4.647, 9.438, 7.151], [2.793, 10.249, 9.214], [0.233, 6.815, 5.897], [1.908, 10.267, 7.869], [6.268, 4.406, 8.355], [8.918, 1.454, 7.669], [4.84, 5.424, 5.748], [1.552, 4.712, 15.339], [10.433, 8.205, 8.146], [1.743, 8.232, 12.841], [6.62, 3.772, 9.798], [7.622, 9.087, 7.426], [9.178, 7.173, 10.27], [4.16, 0.255, 6.298], [5.475, 5.844, 8.322], [10.335, 3.009, 11.888], [4.175, 7.852, 6.904], [10.364, 5.351, 6.536], [8.543, 8.26, 6.373], [1.026, 4.237, 6.679], [3.292, 4.309, 12.7], [6.109, 9.909, 12.373], [4.233, 2.712, 5.154], [6.943, 1.421, 10.991], [5.255, 3.833, 5.769], [0.968, 3.252, 15.72], [5.657, 1.37, 23.857], [5.958, 3.161, 19.705], [5.66, 4.869, 23.867], [0.406, 1.368, 23.857], [4.284, 10.211, 18.422], [1.702, 10.11, 23.488], [2.153, 3.505, 18.863], [5.981, 6.456, 19.864], [8.427, 3.117, 22.098], [8.307, 4.851, 14.25], [4.536, 1.444, 20.245], [-0.797, 1.39, 20.3], [8.099, 8.369, 23.909], [5.705, 6.616, 21.905], [3.495, 8.211, 18.446], [6.575, 6.256, 15.912], [5.702, 10.119, 21.9], [0.355, 6.682, 19.525], [-0.294, 4.882, 20.143], [-0.439, 2.555, 18.078], [4.464, 8.358, 20.234], [5.706, 3.126, 21.903], [2.245, 6.421, 18.882], [5.845, 8.18, 15.7], [0.454, 6.614, 21.905], [1.704, 3.113, 23.491], [5.658, 8.37, 23.858], [5.833, 10.182, 19.765], [4.802, 6.539, 18.226], [6.953, 10.116, 23.483], [3.174, 10.112, 22.098], [9.54, 1.367, 22.383], [6.954, 3.115, 23.487], [1.731, 1.229, 19.886], [6.954, 6.616, 23.49], [1.703, 6.611, 23.492], [9.539, 8.366, 22.384], [2.847, 8.363, 23.915], [3.463, 4.908, 18.214], [2.852, 4.862, 23.917], [4.021, 8.396, 16.438], [4.288, 8.364, 22.387], [6.938, 8.254, 19.63], [3.176, 6.614, 22.104], [0.345, 1.541, 16.405], [0.406, 8.363, 23.86], [9.543, 4.867, 22.388], [1.68, 8.865, 18.944], [0.481, 10.142, 19.806], [8.098, 1.364, 23.908], [8.425, 10.118, 22.092], [7.07, 10.402, 18.123], [2.846, 1.358, 23.91], [0.456, 3.123, 21.904], [4.528, 3.069, 18.097], [7.067, 4.853, 19.741], [7.011, 2.663, 17.929], [3.222, 1.542, 18.587], [4.293, 4.866, 22.391], [2.163, 0.925, 17.01], [0.496, 3.04, 19.783], [4.509, 4.824, 20.212], [3.179, 3.116, 22.104], [0.452, 10.114, 21.901], [8.102, 4.864, 23.911], [4.288, 1.364, 22.385], [-0.657, 8.382, 20.252], [8.395, 1.4, 18.622], [0.409, 4.866, 23.866], [0.214, 10.427, 15.221], [8.426, 6.616, 22.101], [6.39, 10.078, 15.313], [0.41, 5.855, 15.321], [2.313, 9.488, 14.916], [6.476, 1.384, 16.298], [7.878, 8.352, 16.384], [10.496, 6.568, 12.9], [7.057, 1.411, 20.179], [2.169, 4.709, 13.81], [9.708, 6.851, 17.946], [2.798, 5.028, 16.355], [9.02, 7.916, 14.045], [8.723, 9.816, 14.887], [6.222, 4.848, 14.482], [8.518, 8.576, 18.307], [8.455, 2.722, 14.256], [8.832, 6.473, 15.694], [8.693, 1.39, 16.037], [-0.712, 10.32, 18.185], [4.774, 4.641, 13.126]]}, "run_times": ["melt and quench of 2 cells with the learned potential PET-MAD, 64 runs (163 atoms): 2,027 to 4,912 s each on 4 vCPUs (AMD EPYC, Intel Xeon).", "r²SCAN relaxation, 127 runs (163 atoms): 136 to 1,043 s each on 16 vCPUs (AMD EPYC, Intel Xeon).", "HSE06 single point, 4 runs (163 atoms): 420 to 833 s each on 16 vCPUs (AMD EPYC, Intel Xeon)."]}